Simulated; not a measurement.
{"formula": "Ag3Hf2F14", "space_group": "P-1", "property": "surface energy and band edges", "of": {"face": "(0 0 1)", "terminations": ["F, with AgF2 at 1.03 Å beneath it as cut", "AgF2, with F at 0.92 Å beneath it as cut"]}, "method": {"name": "r²SCAN on a slab, with HSE06 for the band edges that are marked so", "program": "dft"}, "notes": ["The slab's two sides differ, so its energy and stress are their means, and any pair of numbers is in the order of the terminations.", "The slab is bare and stoichiometric. A learned potential (PET-OMat) chose its cut and starting positions, from which r²SCAN relaxed it, with its middle held.", "The values leave out spin–orbit coupling.", "The remaining notes are on the crystal's structure and ground state.", "r²SCAN can choose the wrong magnetic order, or give one to a crystal that really has none."], "caution": "Some of these results are doubtful; see the notes after them.", "values": {"mean_surface_energy_J_per_m2": null, "ionisation_energy_eV": null, "electron_affinity_eV": null}, "structure": {"cell": {"a": 5.635, "b": 5.688, "c": 9.214, "alpha": 87.82, "beta": 88.52, "gamma": 71.94}, "sites": [["Ag", "1a", 0, 0, 0], ["Ag", "2i", 0.1835, 0.1924, 0.6077], ["Hf", "2i", 0.4052, 0.4063, 0.2138], ["F", "1b", 0, 0, 0.5], ["F", "1e", 0.5, 0.5, 0], ["F", "2i", 0.157, 0.2852, 0.1264], ["F", "2i", 0.1591, 0.5097, 0.3899], ["F", "2i", 0.1722, 0.7639, 0.1728], ["F", "2i", 0.31, 0.8965, 0.8573], ["F", "2i", 0.3582, 0.4214, 0.712], ["F", "2i", 0.4966, 0.8599, 0.6184]], "relaxed_in": "r²SCAN", "starting_structure": "a measured one from the Crystallography Open Database", "slab": {"atoms": 114, "thickness_A": 27.6, "surface_cell": {"a": 5.64, "b": 11.02, "gamma": 101.0}}}, "ground_state": {"method": "r²SCAN", "program": "dft", "energy_above_hull_meV_per_atom": 25, "magnetic_order": "antiferromagnetic"}, "notes_on_the_results": {"notes": ["The slab, or the cell that it's set against, may not have kept the crystal's state of spins and orbitals, since the slab has under a quarter of that cell's gap. So its figures are unreliable, and none is given as a value.", "The cut breaks 3.3 Ag–F (2.02 Å) bonds per nm², besides 13.1 Ag–F (2.62 to 2.68 Å) contacts, for the two new faces together.", "The remaining notes are on the crystal's structure and ground state.", "The crystal's relaxation began in space group C2/m with 19 atoms in the primitive cell, and didn't keep that symmetry.", "Without a U, the gap in r²SCAN of a compound with moments on an open d shell can be several times too narrow."], "on_the_method": {"known_error": "None applies, since it gives no value."}}, "run_times": {"this_property": ["The learned potential PET-OMat, first guess at the structure, which DFT may not use (38 atoms): 13 s on 4 vCPUs (AMD EPYC).", "The learned potential PET-OMat, screening and relaxations of candidate slabs, 5 runs: from 11 s (at most 96 atoms) to 15 min (at most 183 atoms, 11 faces) on 16 vCPUs (AMD EPYC), summing to 28 min.", "r²SCAN relaxation in a fixed cell, 10 runs (spin-polarised, cell with vacuum): from 2.2 min (76 atoms, 6 k-points, 7 steps) to 13 min (114 atoms, 28 k-points, 5 steps) on 16 vCPUs (AMD EPYC), summing to 71 min.", "r²SCAN relaxation in a fixed cell, 3 runs (spin-polarised, cell with vacuum): from 5.8 min (114 atoms, 12 k-points, 3 steps) to 22 min (190 atoms, 12 k-points, 7 steps) on 32 vCPUs, summing to 40 min.", "r²SCAN single point, 20 runs (spin-polarised): from 17 s (38 atoms, 24 k-points) to 15 min (114 atoms, 20 k-points, cell with vacuum) on 16 vCPUs (AMD EPYC), summing to 96 min.", "r²SCAN single point, 4 runs (spin-polarised, cell with vacuum): from 3.9 min (114 atoms, 50 k-points) to 23 min (190 atoms, 20 k-points) on 32 vCPUs, summing to 51 min.", "r²SCAN single point with band energies, 4 runs (spin-polarised): from 16 s (38 atoms, 16 k-points, bands at 1 k-point) to 18 min (190 atoms, 6 k-points, bands at 14 k-points, cell with vacuum) on 16 vCPUs (AMD EPYC), summing to 48 min.", "r²SCAN single point with band energies (190 atoms, 20 k-points, bands at 14 k-points, spin-polarised, cell with vacuum): 23 min on 32 vCPUs (AMD EPYC).", "HSE06 single point with band energies (38 atoms, 16 k-points, bands at 1 k-point, spin-polarised): 76 s on 32 vCPUs (AMD EPYC).", "HSE06 single point, 3 runs (spin-polarised, cell with vacuum): from 21 min (114 atoms, 4 k-points) to 39 min (76 atoms, 8 k-points) on 16 vCPUs (AMD EPYC), summing to 88 min.", "HSE06 single point (76 atoms, 8 k-points, spin-polarised, cell with vacuum): 12 min on 32 vCPUs (AMD EPYC).", "Together these used 156 vCPU-hours.", "These runs were for 5 cuts of its faces together."]}}